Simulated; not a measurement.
{"step": "star-C4* → CCC* + C*", "abbreviations": {"star-C4": "three bare carbon atoms around a fourth, C4"}, "face": "NiAl(110)", "about": "Part of a survey of atoms and small clusters of C, B, Si and P, some with N or O, which a precursor or co-reactant might leave in the thermal atomic layer deposition of NiAl on itself. The slab was cut from the crystal at rev-vdW-DF2's lattice (a = 2.881 Å), and is 6.2 Å thick, with its lowest 50% of atoms held and Al and Ni outermost. In rev-vdW-DF2 it had the lowest surface energy of 8 endings of 5 low-index faces that aren't polar, each in its smallest cell, at chemical potentials midway between those of the film's equilibria with its two neighbouring solids. In rev-vdW-DF2's tests of this slab with Cl, CO and an adatom, a finer k-mesh than the energies' moved an energy of adsorption by up to 0.02 eV (1.2%), a wider cell (where the site was the same) by 0.01 eV (1.1%), and more held layers by 0.04 eV (2.9%), where the percentages are of those energies' mean size.", "method": "Plane-wave PAW DFT in our DFT code. rev-vdW-DF2 made the structures and vibrations, from starts that learned potentials proposed, and r²SCAN+rVV10, optB88-vdW and RPBE are single points on those structures. optB88-vdW is close kin to rev-vdW-DF2, so their agreement shows little, and RPBE has no dispersion, so it binds large fragments too weakly. A star marks what is adsorbed. Each fragment is alone in its cell on a clean face, where a film that grows is crowded and rough. Energies are electronic, with no zero-point energy unless they say so. The slab is Al32Ni32, with its lowest 32 atoms held, in a cell of 0.94 nm² by 20 Å, with a dipole correction. Its k-mesh is 2×2 shifted for structures and 3×3 for energies, which are extrapolated from a Gaussian smearing of 0.2 eV. Each energy had a search for lower electronic states. rev-vdW-DF2's also tested for a magnet, and the other methods have spin only where it found one. Wavenumbers are with the slab held still, so by the reduced mass the stretch of a bond to one of its atoms is too low, by up to about half where that atom is much the lighter. Reactants and products are each at their lowest found, and apart, from runs that aren't among those timed here. Atoms count as bonded within 1.22 times the sum of their covalent radii plus 0.1 Å, and hollows of different stacking aren't told apart.", "search": "The learned potential PET-MAD began 18 scans and 40 guesses with the bonds half made, and refined the lowest, which it also tried at 24 other places. Another learned potential climbed from 32 copies of the lowest tops. DFT tried 3 of the lowest paths, and a lower one may exist. Moves between sites and conformers are taken to be faster than the step. One calculator jumped between all these structures, which is the likely cause of any warning on its trajectory's energy.", "known_errors": ["Against 15 barriers of small molecules on Ru, Rh, Ir and NiAl, derived from measurements (three are those of functionals that match molecular beams, one of them RPBE), the mean absolute error was 0.41 eV (46% of the mean size) in rev-vdW-DF2, 0.50 (55%) in r²SCAN+rVV10, 0.35 (39%) in optB88-vdW and 0.16 (18%) in RPBE. On average rev-vdW-DF2 put the 7 from the gas 0.56 eV (77%) too low, the 5 splittings on the surface 0.29 eV (31%) too low and the 3 recombinations 0.28 eV (22%) too high. In rev-vdW-DF2, 29 differences between them of over 0.2 eV (0.87 on average) were 58% off, and 86% had the right sign. So rev-vdW-DF2 missed our pass mark (0.2 eV and 25%, with differences under 50% off and 85% right in sign). RPBE met it. Trends between faces are barely tested. No measured case had a halogen, a precursor or a large ligand, or was on Mo or a silicide.", "No measured case had B, Si, P, a bare cluster or a C–C scission, and the error in an energy of formation grows with each atom.", "A random 162 steps were searched again on PET-MAD alone, about three times as hard and from another seed. In rev-vdW-DF2 its top was over 0.1 eV lower (about 14% of a typical barrier) in 24, and that much higher in 11. Only 10 of the lower ones were converged saddles that lead to the products, and those were at most 0.5 eV lower.", "As a test of the program alone, VASP made r²SCAN+rVV10 single points on the same structures for 1099 steps of smaller fragments without spin. Its barriers differed from our DFT code's by a mean 0.004 eV (0.6% of their mean size), and by at most 0.03."], "outcome": "The top is a saddle that was converged on DFT's forces, with a negative curvature along its mode. DFT relaxations from its two sides gave the structures before and after it. Those could stop at 0.05 eV/Å, so either may be a shelf and no true minimum.", "top_above_the_reactants_eV": {"rev-vdW-DF2": 0.76, "r²SCAN+rVV10": 0.73, "optB88-vdW": 0.73, "RPBE": 0.84, "range": "0.11 eV, 14% of their mean size (0.03 eV without RPBE)"}, "reaction_energy_eV": {"rev-vdW-DF2": -1.21, "r²SCAN+rVV10": -1.51, "optB88-vdW": -1.27, "RPBE": -1.15, "range": "0.36 eV, 28% of their mean size (0.30 eV without RPBE)", "signs": "agree"}, "rates": {"about": "By transition-state theory, at kT/h over the highest in free energy of the top and the two sides, with no tunnelling, diffusion or count of equivalent paths. Where two fragments meet, a constant is per site, and is to be multiplied by both coverages. The adsorbate's atoms vibrate harmonically on a rigid slab, with imaginary modes and those under 50 cm⁻¹ raised to that, which understates the entropy of what is loosely bound.", "°C": [200, 300, 400], "forward": {"rev-vdW-DF2_zero_point_change_to_the_top_eV": -0.05, "rev-vdW-DF2_prefactor_over_the_top_at_300_°C_per_s": "1.3e+13", "log10_rate_constant_per_s": {"rev-vdW-DF2": [5.6, 7.0, 7.9], "r²SCAN+rVV10": [5.9, 7.2, 8.1], "optB88-vdW": [5.9, 7.2, 8.2], "RPBE": [4.7, 6.2, 7.3], "range": [1.2, 1.0, 0.9], "range_without_RPBE": [0.3, 0.2, 0.3]}}, "backward": {"rev-vdW-DF2_zero_point_change_to_the_top_eV": -0.04, "rev-vdW-DF2_prefactor_over_the_top_at_300_°C_per_s": "5.3e+12", "log10_rate_constant_per_s": {"rev-vdW-DF2": [-7.7, -4.1, -1.6], "r²SCAN+rVV10": [-10.7, -6.6, -3.7], "optB88-vdW": [-8.1, -4.4, -1.8], "RPBE": [-8.1, -4.4, -1.9], "range": [3.0, 2.5, 2.1], "range_without_RPBE": [3.0, 2.5, 2.1]}}}, "in_rev-vdW-DF2": {"apart": {"star-C4*": "C to 1 Al and 2 Ni (×2); C to 1 Ni; C to 2 Al and 2 Ni", "C*": "C to 3 Al and 2 Ni", "CCC*": "C to 1 Al and 2 Ni; C to 1 Al and 1 Ni; C to 2 Al and 1 Ni"}, "along_the_path": {"before": {"eV_against_the_top_on_the_structures_mesh": -0.76, "parting_C1–C2_Å": 1.48, "bonded": "C to 2 Al and 2 Ni; C to 1 Ni; C to 1 Al and 2 Ni (×2)"}, "top": {"eV_against_the_top_on_the_structures_mesh": 0.0, "parting_C1–C2_Å": 2.05, "bonded": "C to 2 Al and 2 Ni; C to 1 Ni; C to 1 Al and 2 Ni (×2)"}, "after": {"eV_against_the_top_on_the_structures_mesh": -1.08, "parting_C1–C2_Å": 3.0, "bonded": "C to 2 Al and 3 Ni; C to 1 Ni; C to 1 Al and 2 Ni (×2)"}}, "at_the_top": {"bonds_to_the_slab_Å": {"C1–Al(s)": [1.9, 1.9], "C1–Ni(s)": [2.02, 2.07], "C2–Ni(s)": [1.92], "C3–Ni(s)": [1.93, 2.13], "C3–Al(s)": [2.03], "C4–Ni(s)": [1.93, 2.13], "C4–Al(s)": [2.03]}, "own_bonds_Å": {"C2–C3": 1.4, "C2–C4": 1.4}, "bader_charge_e": -3.58, "bader_charges_e": {"C1": -1.63, "C2": -0.16, "C3": -0.89, "C4": -0.89}, "work_function_eV": {"clean": 4.89, "with_it": 5.02}, "d_band_centre_of_the_bonded_atoms_when_clean_eV": -1.53, "largest_move_of_a_slab_atom_Å": 0.48, "wavenumbers_cm-1": "552i 300 309 328 378 408 451 516 581 815 1027 1237", "structure_Å": "C1 0.00 0.00 0.68; C2 -1.57 1.11 1.39; C3 -1.18 2.41 1.05; C4 -2.67 0.31 1.05; Al(s) 1.07 1.48 0.18; Al(s) -1.04 -1.51 0.18; Ni(s) -1.38 0.97 -0.51; Ni(s) 1.53 -1.08 -0.10; Al(s) -2.56 3.57 0.10; Ni(s) 0.00 3.59 0.08; Al(s) -4.22 1.22 0.11; Ni(s) -3.39 -1.19 0.07"}}, "run_times": ["a search for a fragment's poses with the learned potential PET-MAD (68 atoms): 330 s on 16 vCPUs (AMD EPYC).", "a search for a step's saddles with the learned potential PET-MAD (68 atoms): 395 s on 16 vCPUs (AMD EPYC).", "rev-vdW-DF2 search for a saddle and its ends in our DFT code, with the learned potential PET-MAD choosing the steps (68 atoms): 704 s on 16 vCPUs (Intel Xeon).", "rev-vdW-DF2 relaxation of a slab in our DFT code (64 atoms): 23 s on 16 vCPUs (AMD EPYC).", "rev-vdW-DF2 single point on a slab in our DFT code, with a search for lower electronic states, 3 runs (64 to 68 atoms): 11 to 138 s each on 16 vCPUs (AMD EPYC).", "r²SCAN+rVV10 single point on a slab in our DFT code, with a search for lower electronic states, 2 runs (64 to 68 atoms): 55 to 67 s each on 16 vCPUs (AMD EPYC).", "optB88-vdW single point on a slab in our DFT code, with a search for lower electronic states, 2 runs (64 to 68 atoms): 19 to 41 s each on 16 vCPUs (AMD EPYC, Intel Xeon).", "RPBE single point on a slab in our DFT code, with a search for lower electronic states, 2 runs (64 to 68 atoms): 16 to 90 s each on 16 vCPUs (AMD EPYC, Intel Xeon).", "searches for saddles and their ends with a learned potential, and not DFT (68 atoms): 11 s on one shared H100.", "rev-vdW-DF2 force constants of an adsorbate by finite differences in our DFT code (68 atoms): 178 s on 16 vCPUs (AMD EPYC)."]}